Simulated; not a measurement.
{"formula": "Pb5Zr4TiO15", "space_group": "Cm", "property": "orbital make-up of the electronic states", "method": {"name": "r²SCAN, with Löwdin's projections of the states", "program": "our DFT code", "known_error": "In our tests on 61 crystals, our DFT code and VASP agreed within 0.05 eV on a centre and 1 point on a share nine times in ten, but another choice of orbitals often changes a share by 10 to 60% of itself, and typically moves a centre by 0.1 eV, or by 0.3 for an early metal's d and 0.7 for a metal's p."}, "notes": ["Our DFT code projects the states on free atoms' orbitals, made orthogonal by Löwdin's method, and our own script averages over energy, so counts and shares are approximate.", "A shell's centre is the mean energy of the middle 80% of its filled states, over all its element's atoms, and its marks are the means around their 10% and 90% points. Its count includes its share of the bonds, so a formally empty shell has one too.", "What a shell has below the lowest energy that is counted, as in the 2s bands of N, O and F, is left out, so its count can be short.", "Energies are from the valence-band top, and states are counted down to −12 eV, or −17 for Pb 6s. A shell may have gaps between its marks, so its centre is a mean and needn't be a level. Weight in a distant band can pull a mark far out, and the centre too.", "The shares of the highest filled and the lowest empty state are means over any states that are degenerate with them. Those within 0.3 eV can differ, since a flatter band nearby can outweigh that state.", "The rest of the states lies in shells that aren't named, such as most elements' outer s, or in no orbital, as between the atoms. Most metals' empty p shells aren't projected on, so their neighbours' counts and shares take in part of that weight.", "These states are calculated without spin–orbit coupling, which would split Pb 6p.", "The remaining notes are on the crystal's structure and ground state.", "In a wide-gap oxide of Ti, V, Nb, Ta, Mo or W, the gap in r²SCAN is typically 0 to 15% below the measured edge of absorption, by our tests.", "With spin–orbit coupling a gap in r²SCAN is usually too narrow, so it needn't be nearer the real one than the gap without."], "values": {"filled_shells": {"Pb 6s": {"electrons_per_atom": 1.8, "centre_eV": -5.47, "lower_mark_eV": -7.1, "upper_mark_eV": -0.7}, "Pb 6p": {"electrons_per_atom": 0.9, "centre_eV": -2.84, "lower_mark_eV": -4.2, "upper_mark_eV": -1.0}, "Zr 4d": {"electrons_per_atom": 1.8, "centre_eV": -3.23, "lower_mark_eV": -5.3, "upper_mark_eV": -1.5}, "Ti 3d": {"electrons_per_atom": 2.0, "centre_eV": -3.03, "lower_mark_eV": -4.7, "upper_mark_eV": -1.4}, "O 2p": {"electrons_per_atom": 4.9, "centre_eV": -2.18, "lower_mark_eV": -4.2, "upper_mark_eV": -0.7}}, "shares_within_0.3_eV_of_the_valence_band_top_percent": {"O 2p": 73, "Pb 6s": 19, "Pb 6p": 5, "Zr 4d": 1, "Ti 3d": 1, "the rest": 2}, "shares_within_0.3_eV_of_the_conduction_band_bottom_percent": {"Ti 3d": 66, "Pb 6p": 15, "O 2p": 10, "Zr 4d": 3, "the rest": 6}, "shares_of_the_highest_filled_state_percent": {"O 2p": 70, "Pb 6s": 22, "Pb 6p": 5, "the rest": 2}, "shares_of_the_lowest_empty_state_percent": {"Pb 6p": 40, "Ti 3d": 36, "O 2p": 9, "Zr 4d": 2, "the rest": 12}}, "structure": {"cell": {"a": 5.959, "b": 5.865, "c": 20.567, "beta": 90.74}, "sites": [["Pb", "2a", 0, 0, 0], ["Pb", "2a", 0.0004, 0, 0.204], ["Pb", "2a", -0.0019, 0, 0.7963], ["Pb", "2a", -0.0017, 0, 0.408], ["Pb", "2a", 0.9945, 0, 0.5936], ["Zr", "2a", 0.4425, 0, 0.704], ["Zr", "2a", 0.4457, 0, 0.315], ["Zr", "2a", 0.4443, 0, 0.9077], ["Zr", "2a", 0.4455, 0, 0.1115], ["Ti", "2a", 0.468, 0, 0.5099], ["O", "2a", 0.3956, 0, 0.6049], ["O", "2a", 0.4003, 0, 0.0126], ["O", "2a", 0.4, 0, 0.421], ["O", "2a", 0.3993, 0, 0.8088], ["O", "2a", 0.402, 0, 0.2165], ["O", "4b", 0.1554, 0.2525, 0.5147], ["O", "4b", 0.1613, 0.2368, 0.7122], ["O", "4b", 0.1637, 0.2364, 0.1196], ["O", "4b", 0.1655, 0.2375, 0.3231], ["O", "4b", 0.1624, 0.2363, 0.9157]], "relaxed_in": "r²SCAN", "starting_structure": "a calculated one from the Materials Project"}, "ground_state": {"method": "r²SCAN", "program": "our DFT code", "energy_above_hull_meV_per_atom": 34, "magnetic_order": "none"}, "run_times": {"this_property": ["Our DFT code, r²SCAN single point with density of states (25 atoms, 108 k-points, 507-point k-mesh for the density of states): 98 s on 16 vCPUs (AMD EPYC)."]}}